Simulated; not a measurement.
{"material": "amorphous Ge₂₃In₁₀Te₆₇", "family": "selector and phase-change alloys", "design": {"base": "Te", "second": "Ge", "second_percent": 23, "third": "In", "third_percent": 10, "fourth": null, "fourth_percent": 0}, "nominal_atomic_percent": {"Ge": 23.0, "In": 10.0, "Te": 67.0}, "method": "One cell of this glass, which learned potentials quenched from the melt and DFT then relaxed. One cell's values scatter about the glass's. The melts were cooled under a load, which was chosen to bring six trial glasses near their measured densities. So fast a quench leaves more disorder than a real glass has, and the composition may really crystallise or unmix. VASP then calculated the cells in r²SCAN+rVV10 at one k-point, without spin. A cell counts as relaxed if no force is over 0.15 eV/Å. A learned potential proposes how the ions follow a strain or a field, and directions in which it slides are pinned. That can leave one cell's modulus a fifth too high. The moduli are Voigt's averages, an upper bound. Neighbours are counted within 0.4 Å of the sum of their covalent radii but not across four-membered rings, and their means are over the atoms. The mean bond length averages each kind of bond's median. The formation energy is from the elements' crystals and molecules, whose runs had their own cutoff and k-meshes, with no correction. The electrons' responses are plain r²SCAN's. The spectrum is of independent electrons on a finer mesh, with the empty bands raised by HSE06's shift. Tauc's line is fitted where α is 100,000 to 400,000 per cm. The index is at 1550 nm, from that spectrum alone. The index leaves out the defects' absorption, below the Tauc gap or under 0.25 eV in r²SCAN. A nearly gapless cell's index can be a fifth from the others'.", "check_against_measurements": {"summary": "Against measurements on chalcogenide films and glasses, this method's mean error, and its root-mean-square error in a change, were: density 3% low and 4% (32 cases, and 1 with no value); Young's modulus 14% low and 20% (32 cases); index 7% high and 11% (18 cases); dielectric constant κ 4% high and 24% (8 cases, and 2 with no value); Tauc gap 22% low and 29% (27 cases). Over amorphous materials of all sorts, they were 1% high and 2% for 50 bond lengths, and 1% high and 13% for 53 coordination numbers. Between like materials the Tauc gap did no better than predicting no change. There were too few cases to judge dielectric constant κ. No formation energy or thermal conductivity was compared.", "properties": {"density": {"bar": "met", "least_change_taken_as_resolved": "10%"}, "Young's modulus": {"bar": "missed, with an error in a change of 20%, against a bar of 13% and 44% for predicting no change", "least_change_taken_as_resolved": "22%"}, "refractive index": {"bar": "missed, with an error in a change of 11%, against a bar of 3.5% and 22% for predicting no change", "least_change_taken_as_resolved": "13%"}, "mean bond length": {"bar": "missed, with an error in a change of 2.7% among films, against a bar of 2% and 22% for predicting no change", "least_change_taken_as_resolved": "4%"}, "mean coordination number": {"bar": "missed, with an error in a change of 13% (15% among films), against a bar of 10% and 69% for predicting no change", "least_change_taken_as_resolved": "17%"}}, "failed": {"Tauc gap, between like materials": "an error in a change of 29%, against a bar of 9% and 24% for predicting no change"}}, "atoms_in_the_cell": {"Ge": 23, "In": 10, "Te": 67}, "density_g_per_cm3": 5.525, "youngs_modulus_gpa": 22.789, "mean_coordination": 2.9, "mean_bond_length_angstrom": 2.767, "formation_energy_ev_per_atom": -0.02, "refractive_index": 4.45, "tauc_gap_ev": 0.523, "bulk_modulus_gpa": 17.661, "shear_modulus_gpa": 8.868, "electronic_dielectric_constant": 15.192, "hse06_gap_between_levels_at_gamma_ev": 0.726, "failures": [], "structure_from_the_learned_potential": {"cubic_cell_side_angstrom": 14.941, "positions_angstrom": {"Ge": [[3.995, 0.132, 13.858], [4.315, 0.119, 10.365], [3.127, 3.787, 12.977], [6.321, 5.946, 1.821], [12.931, 10.478, 4.995], [0.942, 12.598, 1.066], [14.488, 2.51, 3.96], [8.538, 6.884, 13.678], [12.865, 13.947, 4.176], [7.925, 12.742, 11.099], [12.916, 3.109, 8.077], [5.705, 10.673, 9.143], [4.397, 11.527, 1.57], [12.74, 6.655, 14.855], [4.811, 7.093, 12.562], [6.372, 1.059, 2.535], [0.454, 0.017, 0.176], [2.544, 8.436, 9.527], [3.96, 3.148, 4.188], [7.652, 0.79, 0.093], [3.197, 4.451, 10.576], [10.307, 13.846, 13.824], [12.754, 14.832, 11.232]], "In": [[12.954, 13.416, 7.804], [0.278, 10.001, 13.201], [11.081, 6.79, 6.612], [9.856, 5.127, 1.42], [10.073, 8.376, 10.202], [9.641, 12.912, 5.775], [8.86, 8.157, 3.887], [2.1, 5.975, 4.704], [6.714, 1.316, 6.325], [0.879, 8.953, 2.162]], "Te": [[11.651, 8.007, 4.15], [11.188, 3.99, 6.079], [2.441, 12.305, 3.258], [3.184, 2.328, 9.054], [14.804, 12.966, 5.601], [9.122, 0.821, 12.514], [12.052, 4.148, 14.924], [3.14, 13.815, 8.197], [14.453, 3.718, 11.688], [6.696, 8.702, 13.354], [1.354, 6.094, 9.652], [5.571, 5.52, 10.647], [4.412, 0.668, 4.764], [11.411, 11.971, 3.275], [4.636, 8.538, 7.997], [2.915, 0.503, 1.243], [8.452, 1.617, 4.138], [5.337, 11.913, 11.406], [11.354, 9.807, 12.489], [3.105, 9.013, 11.978], [12.94, 4.597, 3.949], [7.723, 4.554, 14.532], [4.318, 7.353, 3.47], [8.966, 3.638, 8.487], [2.552, 11.597, 14.18], [11.265, 10.947, 7.094], [5.21, 3.485, 1.904], [5.3, 12.443, 7.167], [3.593, 8.938, 1.194], [8.361, 10.649, 9.377], [7.545, 9.081, 6.161], [12.272, 5.06, 9.788], [8.281, 5.376, 3.749], [9.944, 1.009, 8.916], [12.903, 13.562, 13.525], [14.759, 14.873, 9.571], [11.437, 0.254, 6.044], [13.563, 0.73, 2.2], [13.982, 10.634, 0.834], [1.671, 3.718, 2.908], [12.632, 7.693, 8.799], [13.556, 7.63, 12.579], [0.384, 1.409, 6.155], [2.23, 14.499, 12.022], [0.359, 3.983, 7.251], [6.13, 13.583, 14.272], [9.538, 5.969, 11.544], [9.697, 14.46, 1.291], [8.527, 7.028, 7.795], [0.904, 2.966, 14.033], [1.218, 10.579, 8.864], [3.574, 5.862, 14.468], [14.092, 10.775, 10.7], [6.221, 2.987, 8.53], [11.088, 13.233, 10.032], [7.826, 9.804, 1.919], [7.397, 13.407, 4.049], [1.487, 9.76, 4.753], [10.34, 7.884, 0.512], [4.335, 4.88, 6.049], [14.737, 6.446, 1.583], [11.992, 2.307, 12.049], [5.211, 2.246, 12.948], [6.1, 10.879, 3.824], [0.311, 7.491, 6.042], [9.085, 11.546, 13.295], [7.833, 14.202, 8.011]]}}, "structure_relaxed_by_dft": {"cubic_cell_side_angstrom": 15.061, "positions_angstrom": {"Ge": [[4.146, 0.381, 14.158], [4.624, 14.747, 10.625], [3.117, 4.023, 13.242], [6.137, 6.312, 2.217], [13.128, 10.413, 5.042], [1.015, 12.701, 0.855], [14.872, 2.263, 3.981], [8.475, 6.948, 13.631], [13.036, 13.918, 4.32], [8.191, 12.9, 11.22], [12.778, 2.915, 8.098], [5.896, 10.831, 9.141], [4.633, 11.795, 1.418], [12.703, 6.672, 15.012], [4.748, 7.208, 12.715], [6.378, 1.101, 2.559], [0.444, 0.038, 0.183], [2.619, 8.53, 9.524], [4.169, 3.344, 4.389], [7.932, 1.016, 0.024], [2.996, 4.623, 10.83], [10.512, 13.946, 14.014], [12.956, 14.981, 11.349]], "In": [[13.082, 13.393, 7.913], [0.321, 9.837, 13.041], [11.06, 6.759, 6.599], [9.629, 5.278, 1.4], [10.189, 8.326, 10.224], [9.744, 12.919, 5.787], [8.975, 8.323, 3.921], [0.29, 5.512, 5.16], [7.046, 1.529, 6.467], [1.162, 8.873, 1.907]], "Te": [[11.769, 8.027, 4.184], [11.033, 3.905, 6.119], [2.541, 12.41, 3.038], [2.987, 2.309, 9.556], [15.016, 12.978, 5.742], [9.35, 0.817, 12.671], [11.924, 4.202, 0.187], [3.363, 13.907, 8.362], [14.673, 3.718, 11.811], [6.709, 8.851, 13.242], [1.251, 6.29, 9.719], [5.439, 5.591, 10.793], [4.674, 0.811, 4.815], [11.588, 12.006, 3.307], [4.733, 8.711, 8.0], [2.881, 0.687, 1.341], [8.596, 1.484, 4.066], [5.473, 12.114, 11.425], [11.468, 9.731, 12.591], [3.11, 9.193, 12.011], [13.086, 4.202, 3.972], [7.579, 4.711, 14.601], [4.266, 6.957, 4.093], [8.714, 3.541, 8.033], [2.655, 12.002, 13.931], [11.479, 10.983, 7.193], [5.325, 3.679, 2.067], [5.465, 12.603, 7.134], [3.654, 9.344, 0.648], [8.542, 10.761, 9.534], [7.687, 9.374, 6.173], [12.292, 4.886, 9.886], [8.281, 5.568, 3.875], [9.998, 1.096, 8.936], [13.126, 13.665, 13.62], [14.91, 14.89, 9.646], [11.567, 0.16, 6.139], [13.719, 0.568, 2.295], [14.37, 10.644, 0.594], [1.793, 3.95, 3.236], [12.694, 7.485, 8.802], [13.5, 7.549, 12.66], [0.442, 1.2, 6.268], [2.372, 14.507, 12.405], [0.258, 3.764, 7.489], [6.262, 13.924, 14.385], [9.548, 5.925, 11.563], [9.921, 14.731, 1.324], [8.519, 7.239, 7.775], [0.986, 2.835, 14.129], [1.311, 10.709, 8.921], [3.507, 6.131, 14.74], [14.167, 10.62, 10.597], [5.582, 2.875, 8.653], [11.143, 13.537, 10.158], [8.084, 9.939, 1.85], [7.476, 13.491, 3.98], [1.604, 9.914, 4.447], [10.275, 7.957, 0.391], [4.77, 5.125, 6.187], [14.818, 6.491, 1.489], [12.204, 2.33, 12.165], [5.225, 2.442, 13.075], [6.142, 10.954, 3.625], [0.413, 7.986, 6.29], [9.234, 11.674, 13.457], [7.904, 14.302, 8.036]]}}, "run_times": ["melt and quench on a learned NEP in LAMMPS, and an anneal on PET-MAD-S 1.6, 6 runs (100 atoms): 621 to 701 s each on 4 vCPUs (Intel Xeon).", "r²SCAN+rVV10 relaxation in VASP, 6 runs (100 atoms): 610 to 2,124 s each on 16 vCPUs (AMD EPYC).", "r²SCAN response to a field in VASP, with no result, 3 runs: 103 to 8,593 s each on 16 vCPUs (AMD EPYC, Intel Xeon).", "r²SCAN+rVV10 elastic constants in VASP, 6 runs (100 atoms): 938 to 1,792 s each on 16 vCPUs (AMD EPYC, Intel Xeon).", "HSE06 levels in VASP, 4 runs (100 atoms): 160 to 241 s each on 16 vCPUs (AMD EPYC).", "r²SCAN optical spectrum in VASP, 4 runs (100 atoms): 527 to 863 s each on 16 vCPUs (AMD EPYC, Intel Xeon).", "r²SCAN response to a field in VASP (100 atoms): 2,867 s on 16 vCPUs (AMD EPYC).", "r²SCAN+rVV10 force constants in VASP (100 atoms): 637 s on 16 vCPUs (AMD EPYC)."]}